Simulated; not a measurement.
{"formula": "Rb2SnAs2S6", "space_group": "P-3", "property": "spin–orbit splittings at the band edges", "method": {"name": "r²SCAN with spin–orbit coupling", "program": "dft", "known_error": "In our tests on 11 semiconductors with no atom heavier than tellurium, r²SCAN's split-off energies were typically 5% under the measured ones (in Carrier and Wei, arXiv:cond-mat/0403409), while its gaps are usually too narrow, and its spin splittings have had only one test against measurement (Sakano et al., arXiv:1205.3005)."}, "notes": ["The bands, and so the gap, were made self-consistent with spin–orbit coupling, with no atom moved.", "The crystal has an inversion, which with time reversal keeps every level twofold, so no band's spins are split.", "Coordinates of k are in the reciprocal axes of the conventional cell.", "The remaining notes are on the crystal's structure and ground state.", "The gap in r²SCAN+rVV10 is typically 20 to 30% too narrow, by our tests."], "structure": {"cell": {"a": 6.742, "c": 7.421}, "sites": [["Rb", "2d", "1/3", "2/3", 0.394], ["Sn", "1a", 0, 0, 0], ["As", "2d", "1/3", "2/3", 0.93], ["S", "6g", 0.1316, 0.3361, 0.7776]], "relaxed_in": "r²SCAN+rVV10", "starting_structure": "a calculated one, made by putting other elements into a structure from the Materials Project or the Crystallography Open Database and relaxing it with the learned potential PET-OMat"}, "values": {"r²SCAN_gap_without_the_coupling_eV": 1.21, "r²SCAN_gap_with_the_coupling_eV": 1.22, "valence_top_at": "near k = (0.03, 0.11, 0.5)", "conduction_bottom_at": "Γ", "valence_spin_splitting_meV": 0, "valence_spin_splitting_coefficient_α_eV_Å": 0, "conduction_spin_splitting_meV": 0, "conduction_spin_splitting_coefficient_α_eV_Å": 0}, "ground_state": {"method": "r²SCAN+rVV10", "program": "dft", "energy_above_hull_meV_per_atom": 0, "magnetic_order": "none"}, "notes_on_the_results": {"notes": ["Without the coupling, neither edge is a threefold level that lies clear of the other bands, so no split-off energy is given."]}, "run_times": {"this_property": ["r²SCAN single point, 2 runs (11 atoms): 10 s (36 k-points) and 16 s (150 k-points) on 4 vCPUs (Intel Xeon).", "r²SCAN single point with band energies, 4 runs (11 atoms, 36 k-points): from 10 s (bands at 15 k-points) to 25 s (bands at 49 k-points) on 4 vCPUs (Intel Xeon), summing to 62 s.", "r²SCAN+SOC single point with band energies (11 atoms, 36 k-points, with a search for the band edges over many further k-points): 12 s on 16 vCPUs (Intel Xeon).", "Together these used 9.1 vCPU-minutes."]}}